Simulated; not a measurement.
{"formula": "V4MoFe3", "space_group": "Pmmm", "property": "relaxed structure and formation energy", "method": {"name": "r²SCAN", "program": "dft", "known_error": "On magnetic metals in our tests, it missed measured formation enthalpies by 0.08 eV per atom and volumes by 2% on average. Its competing phases and elements may have used any of our builds. Put on one zero, their energies agreed within 0.13 meV per atom in nine of ten, but about one magnetic run in fifty ended in another state."}, "notes": ["A learned potential took the relaxation's first steps, and DFT finished it. No distortion of lower symmetry was looked for, except any that an order of spins or orbitals brings, so the crystal may be unstable against one.", "The hull is built from a list of measured and predicted phases of these elements, in the same method. Most of those were relaxed by a learned potential and then loosely by DFT, which in a few left the potential's cell as it was.", "In our tests the cohesive energies of 22 transition metals missed by 0.4 eV per atom on average, and a compound carries its elements' errors in proportion.", "The states at the Fermi level are averaged over about 0.1 eV.", "A label such as V1 counts that element's sites, in the structure's order.", "The formation energy is relative to bcc V, bcc Mo and ferromagnetic bcc Fe.", "Our list of phases has no other structure of this formula, so none was compared.", "r²SCAN puts the magnetic metals Cr, Fe and Co too low in energy beside many of their compounds, so one that has been made can seem unstable, most of all where that element is among its competing phases. In our tests, the formation energies of CoSb, Co₂P, Zr₂Co, HfCo₂, FeGe, FeSi and Cr₃Si lay about 0.1 to 0.2 eV per atom above measured ones, but those of Pt's alloys with Cr or Fe (CrPt₃, FePt, FePt₃ and Fe₃Pt) lay about as far below.", "r²SCAN can give a metal moments that are too large, or that the real one lacks, and can choose the wrong order."], "values": {"formation_energy_eV_per_atom": -0.064, "energy_above_hull_meV_per_atom": 53, "cohesive_energy_eV_per_atom": 4.85, "band_gap_eV": 0.0, "states_at_fermi_level_per_eV_per_atom": 0.73, "unenhanced_sommerfeld_coefficient_mJ_per_K2_per_mol_of_atoms": 1.71, "density_g_per_cm3": 7.39, "volume_Å3_per_atom": 13.12, "magnetic_order": "ferrimagnetic", "kind_of_order_is_decided_in_this_method": true, "net_moment_μB_per_formula_unit": 2.28, "dimensions_of_bonding": 3, "is_polar": false, "nearest_neighbours_Å": {"V–Fe": 2.54, "V–Mo": 2.57}, "neighbours": {"V1": "4 Mo at 2.57 Å, 4 Fe at 2.60 Å and 6 V at 2.99 Å", "V2": "8 Fe (4 at 2.55 and 4 at 2.57 Å) and 6 V (4 at 2.93 and 2 at 2.99 Å)", "V3": "6 Fe (2 at 2.54 and 4 at 2.57 Å), 2 Mo at 2.61 Å and 6 V (2 at 2.93 and 4 at 2.99 Å)", "Mo": "8 V (4 at 2.57 and 4 at 2.61 Å), 4 Fe at 2.98 Å and 2 Mo at 2.99 Å", "Fe1": "8 V (4 at 2.54 and 4 at 2.57 Å) and 6 Fe (4 at 2.94 and 2 at 2.99 Å)", "Fe2": "8 V (2 at 2.55, 4 at 2.57 and 2 at 2.60 Å), 4 Fe (2 at 2.94 and 2 at 2.99 Å) and 2 Mo at 2.98 Å"}, "lowest_mixture_of_other_formulas": [{"formula": "VFe2", "space_group": "I4/mmm", "share_of_atoms": 0.487, "formation_energy_eV_per_atom": -0.127, "structure_is_by_analogy": true}, {"formula": "V3Mo2", "space_group": "R-3m", "share_of_atoms": 0.312, "formation_energy_eV_per_atom": -0.121, "structure_is_by_analogy": true}, {"formula": "V3Fe", "space_group": "P4/mmm", "share_of_atoms": 0.2, "formation_energy_eV_per_atom": -0.085, "structure_is_by_analogy": true}], "energy_above_that_mixture_meV_per_atom": 53}, "structure": {"cell": {"a": 2.992, "b": 4.186, "c": 8.379}, "sites": [["V", "1a", 0, 0, 0], ["V", "1c", 0, 0, 0.5], ["V", "2r", 0, 0.5, 0.2549], ["Mo", "1f", 0.5, 0.5, 0], ["Fe", "1h", 0.5, 0.5, 0.5], ["Fe", "2s", 0.5, 0, 0.2535]], "relaxed_in": "r²SCAN", "before_relaxation": {"source": "a calculated one from the Alexandria database", "space_group": "Pmmm", "cell": {"a": 2.982, "b": 4.118, "c": 8.191}, "sites": [["V", "1a", 0, 0, 0], ["V", "1c", 0, 0, 0.5], ["V", "2r", 0, 0.5, 0.2584], ["Mo", "1f", 0.5, 0.5, 0], ["Fe", "1h", 0.5, 0.5, 0.5], ["Fe", "2s", 0.5, 0, 0.2598]]}}, "run_times": {"relaxation_and_ground_state": ["The learned potential PET-OMat, first guess at the structure, which DFT may not use (8 atoms): 10 s on 4 vCPUs (AMD EPYC).", "r²SCAN single point (8 atoms, 80 k-points, spin-polarised): 29 s on 4 vCPUs (AMD EPYC).", "r²SCAN relaxation, 3 runs (8 atoms, spin-polarised): from 18 s (378 k-points, 7 steps) to 22 s (840 k-points, 4 steps) on 16 vCPUs (AMD EPYC), summing to 59 s.", "r²SCAN single point, 44 runs (8 atoms, light settings): from 13 s (420 k-points) to 43 s (420 k-points, spin-polarised) on 4 vCPUs (AMD EPYC), summing to 22 min.", "r²SCAN single point, 19 runs (spin-polarised): from 14 s (16 atoms, 224 k-points, light settings) to 64 s (16 atoms, 240 k-points, light settings) on 16 vCPUs (AMD EPYC), summing to 9.9 min.", "r²SCAN single point with band energies (8 atoms, 840 k-points, bands at 366 k-points, spin-polarised): 30 s on 16 vCPUs (AMD EPYC).", "Together these used 4.5 vCPU-hours."]}}